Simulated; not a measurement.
{"formula": "Mg6AgGa", "space_group": "I4/mmm", "property": "electric field gradients and quadrupole couplings", "method": {"name": "r²SCAN", "program": "dft", "known_error": "In our tests on 74 crystals, 83 quadrupole couplings of various elements lay typically 10% from the measured ones, and within 25% four times in five, though small ones can be far off."}, "notes": ["The gradients are for atoms at rest. Vzz is the tensor's principal value of largest size. A coupling is the size of eQVzz/h, for the isotope's tabulated quadrupole moment Q (Stone, IAEA, INDC(NDS)-0833, 2021). A site's number counts its element's sites in the structure's order."], "caution": "Some of these results are doubtful; see the notes after them.", "structure": {"cell": {"a": 4.537, "c": 15.947}, "sites": [["Mg", "4e", 0, 0, 0.2492], ["Mg", "8g", 0, 0.5, 0.1102], ["Ag", "2a", 0, 0, 0], ["Ga", "2b", 0, 0, 0.5]], "relaxed_in": "r²SCAN", "starting_structure": "a calculated one from the Alexandria database"}, "values": {"sites": {"Mg1": {"Vzz_1e21_V_per_m2": 0.09, "asymmetry": 0.0, "isotope": "25Mg", "quadrupole_coupling_size_MHz": 0.416, "highest_NQR_line_MHz": 0.125}, "Mg2": {"Vzz_1e21_V_per_m2": 0.22, "asymmetry": 0.97, "isotope": "25Mg", "quadrupole_coupling_size_MHz": 1.06, "highest_NQR_line_MHz": 0.283}, "Ag": {"Vzz_1e21_V_per_m2": 0.73, "asymmetry": 0.0}, "Ga": {"Vzz_1e21_V_per_m2": -0.66, "asymmetry": 0.0, "Vzz_axis": "along c", "isotope": "69Ga", "quadrupole_coupling_size_MHz": 2.74, "highest_NQR_line_MHz": 1.37}}}, "ground_state": {"method": "r²SCAN", "program": "dft", "energy_above_hull_meV_per_atom": 61, "magnetic_order": "none"}, "notes_on_the_results": {"notes": ["At Ga, a coarser mesh of k-points changes the gradient by 11%.", "By Löwdin's projections, Ga's p orbital along the axis of Vzz holds 1.25 electrons, and the two across it 1.19 each on average. These counts move charge from anions to cations, so they compare only between sites with like neighbours, and to about 0.03 electron. In our tests an imbalance of under 0.2 electron followed the gradient poorly.", "At Mg1, Mg2 and Ag, a coarser mesh of k-points may change the gradient by up to a quarter, or by 0.04 × 10²¹ V/m² where it is small.", "Where the asymmetry is near 1, Vzz's sign and axis say little."]}, "run_times": {"this_property": ["r²SCAN single point with electric field gradients (8 atoms, 2,700 k-points): 8 s on 16 vCPUs (AMD EPYC).", "r²SCAN single point with electric field gradients (8 atoms, 1,125 k-points): 17 s on 4 vCPUs (AMD EPYC).", "r²SCAN single point (8 atoms, 512 k-points): 14 s on 4 vCPUs (AMD EPYC).", "Together these used 4.2 vCPU-minutes."]}}